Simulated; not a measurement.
{"step": "SiF3N(CH3)2* → SiF2N(CH3)2* + F*", "face": "C54-TiSi₂(131)", "about": "Part of a network of reactions for the thermal atomic layer deposition of TiSi2 on itself. The slab was cut from the crystal at rev-vdW-DF2's lattice (a = 4.805, b = 8.267, c = 8.541 Å), and is 7.5 Å thick, with its lowest 50% of atoms held and Si and Ti outermost. In rev-vdW-DF2 its surface energy is 10% above that of the lowest face that was tried, (111), at chemical potentials midway between those of the film's equilibria with its two neighbouring solids. In rev-vdW-DF2's tests of this slab with Cl, CO and an adatom, a finer k-mesh than the energies' moved an energy of adsorption by up to 0.01 eV (0.8%), a wider cell (where the site was the same) by 0.008 eV (0.5%), and more held layers by 0.01 eV (0.7%), where the percentages are of those energies' mean size. By rev-vdW-DF2's static energies this ending would take up more Si even at the film's Si-poor limit, so a lone fragment here binds to a face that would probably be partly covered. The film is taken to be this form of the crystal, though it may grow in another, or be amorphous.", "method": "Plane-wave PAW DFT in our DFT code. rev-vdW-DF2 made the structures and vibrations, from starts that learned potentials proposed, and r²SCAN+rVV10, optB88-vdW and RPBE are single points on those structures. optB88-vdW is close kin to rev-vdW-DF2, so their agreement shows little, and RPBE has no dispersion, so it binds large fragments too weakly. A star marks what is adsorbed. Each fragment is alone in its cell on a clean face, where a film that grows is crowded and rough. Energies are electronic, with no zero-point energy unless they say so. The slab is Ti24Si48, with its lowest 36 atoms held, in a cell of 1.11 nm² by 25 Å, with a dipole correction. Its k-mesh is 2×2 shifted for structures and 3×3 shifted for energies, which are extrapolated from a Gaussian smearing of 0.2 eV. Each energy had a search for lower electronic states. rev-vdW-DF2's also tested for a magnet, and the other methods have spin only where it found one. Wavenumbers are with the slab held still, so by the reduced mass the stretch of a bond to one of its atoms is too low, by up to about half where that atom is much the lighter. Reactants and products are each at their lowest found, and apart, from runs that aren't among those timed here. For a metal complex that any cycle doses, a whole silane, H2, O2, O3 and N2O, that is only among the forms in which it lands from the gas. Free molecules and solids were relaxed in rev-vdW-DF2 too, in cells and meshes of their own, and each method has one cutoff for them and the slab. Atoms count as bonded within 1.22 times the sum of their covalent radii plus 0.1 Å, and hollows of different stacking aren't told apart.", "search": "The learned potential PET-MAD began 18 scans and 40 guesses with the bonds half made, and refined the lowest, which it also tried at 24 other places. Another learned potential climbed from 32 copies of the lowest tops. DFT tried 3 of the lowest paths, and a lower one may exist. Moves between sites and conformers are taken to be faster than the step. One calculator jumped between all these structures, which is the likely cause of any warning on its trajectory's energy.", "known_errors": ["Against 15 barriers of small molecules on Ru, Rh, Ir and NiAl, derived from measurements (three are those of functionals that match molecular beams, one of them RPBE), the mean absolute error was 0.41 eV (46% of the mean size) in rev-vdW-DF2, 0.50 (55%) in r²SCAN+rVV10, 0.35 (39%) in optB88-vdW and 0.16 (18%) in RPBE. On average rev-vdW-DF2 put the 7 from the gas 0.56 eV (77%) too low, the 5 splittings on the surface 0.29 eV (31%) too low and the 3 recombinations 0.28 eV (22%) too high. In rev-vdW-DF2, 29 differences between them of over 0.2 eV (0.87 on average) were 58% off, and 86% had the right sign. So rev-vdW-DF2 missed our pass mark (0.2 eV and 25%, with differences under 50% off and 85% right in sign). RPBE met it. Trends between faces are barely tested. No measured case had a halogen, a precursor or a large ligand, or was on Mo or a silicide.", "A random 162 steps were searched again on PET-MAD alone, about three times as hard and from another seed. In rev-vdW-DF2 its top was over 0.1 eV lower (about 14% of a typical barrier) in 24, and that much higher in 11. Only 10 of the lower ones were converged saddles that lead to the products, and those were at most 0.5 eV lower.", "As a test of the program alone, VASP made r²SCAN+rVV10 single points on the same structures for 1099 steps of smaller fragments without spin. Its barriers differed from our DFT code's by a mean 0.004 eV (0.6% of their mean size), and by at most 0.03."], "outcome": "The top is a saddle that was converged on DFT's forces, with a negative curvature along its mode. DFT relaxations from its two sides gave the structures before and after it. Those could stop at 0.05 eV/Å, so either may be a shelf and no true minimum. It's the highest point of a path of several stages, not all of which DFT followed. The reactants are still whole on both sides of this saddle, so it only changes how they're bound. A further search went on from there towards the products, and its top lies 0.35 eV lower in rev-vdW-DF2.", "top_above_the_reactants_eV": {"rev-vdW-DF2": 0.22, "r²SCAN+rVV10": 0.25, "optB88-vdW": 0.24, "RPBE": 0.4, "range": "0.18 eV, 65% of their mean size (0.03 eV without RPBE)"}, "top_above_the_free_molecule_eV": {"rev-vdW-DF2": -0.87, "r²SCAN+rVV10": -0.97, "optB88-vdW": -0.95, "RPBE": 0.35, "range": "1.32 eV, 168% of their mean size (0.10 eV without RPBE)", "signs": "differ, but only by RPBE's"}, "reaction_energy_eV": {"rev-vdW-DF2": -1.52, "r²SCAN+rVV10": -1.5, "optB88-vdW": -1.44, "RPBE": -1.33, "range": "0.19 eV, 13% of their mean size (0.08 eV without RPBE)", "signs": "agree"}, "rates": {"about": "By transition-state theory, at kT/h over the highest in free energy of the top and the two sides, with no tunnelling, diffusion or count of equivalent paths. Where two fragments meet, a constant is per site, and is to be multiplied by both coverages. The adsorbate's atoms vibrate harmonically on a rigid slab, with imaginary modes and those under 50 cm⁻¹ raised to that, which understates the entropy of what is loosely bound.", "°C": [200, 300, 400], "forward": {"rev-vdW-DF2_zero_point_change_to_the_top_eV": -0.03, "rev-vdW-DF2_prefactor_over_the_top_at_300_°C_per_s": "1.2e+12", "log10_rate_constant_per_s": {"rev-vdW-DF2": [10.0, 10.4, 10.7], "r²SCAN+rVV10": [9.7, 10.1, 10.4], "optB88-vdW": [9.7, 10.2, 10.5], "RPBE": [8.1, 8.8, 9.3], "range": [1.9, 1.6, 1.4], "range_without_RPBE": [0.3, 0.3, 0.3]}}, "backward": {"rev-vdW-DF2_zero_point_change_to_the_top_eV": 0.04, "rev-vdW-DF2_prefactor_over_the_top_at_300_°C_per_s": "5.0e+12", "log10_rate_constant_per_s": {"rev-vdW-DF2": [-6.2, -2.9, -0.6], "r²SCAN+rVV10": [-6.3, -3.0, -0.7], "optB88-vdW": [-5.6, -2.4, -0.2], "RPBE": [-6.0, -2.8, -0.5], "range": [0.7, 0.6, 0.5], "range_without_RPBE": [0.7, 0.6, 0.5]}}, "from_the_gas": {"about": "Of an ideal gas that is trapped at every collision, and then either leaves or takes this step, on 15 sites a nm².", "collisions_per_site_and_s_at_10_Pa": [7100.0, 6500.0, 6000.0], "log10_chance_per_collision": {"rev-vdW-DF2": [0.0, 0.0, -0.1], "r²SCAN+rVV10": [0.0, 0.0, 0.0], "optB88-vdW": [0.0, 0.0, 0.0], "RPBE": [-9.8, -9.0, -8.4], "range": [9.8, 9.0, 8.4], "range_without_RPBE": [0.0, 0.0, 0.1]}}}, "in_rev-vdW-DF2": {"apart": {"SiF3N(CH3)2*": "N to 1 Ti", "SiF2N(CH3)2*": "N to 1 Ti; Si to 3 Si and 2 Ti; F to 1 Ti", "F*": "F to 1 Ti"}, "along_the_path": {"before": {"eV_against_the_top_on_the_structures_mesh": -0.18, "parting_Si10–F13_Å": 1.58, "bonded": "N to 1 Ti"}, "top": {"eV_against_the_top_on_the_structures_mesh": 0.0, "parting_Si10–F13_Å": 1.65, "bonded": "N to 1 Ti; Si to 1 Si; F to 1 Ti"}, "after": {"eV_against_the_top_on_the_structures_mesh": -0.2, "parting_Si10–F13_Å": 1.83, "bonded": "N to 1 Ti; Si to 1 Si and 1 Ti; F to 1 Ti"}}, "at_the_top": {"bonds_to_the_slab_Å": {"N5–Ti(s)": [2.24], "Si10–Si(s)": [2.8], "F13–Ti(s)": [2.41]}, "own_bonds_Å": {"C1–N5": 1.5, "N5–C6": 1.5, "N5–Si10": 1.79, "Si10–F11": 1.61, "Si10–F12": 1.62, "Si10–F13": 1.65}, "bader_charge_e": -0.32, "bader_charges_e": {"C1": 0.27, "N5": -1.44, "C6": 0.27, "Si10": 3.02, "F11": -0.87, "F12": -0.84, "F13": -0.9}, "work_function_eV": {"clean": 4.38, "with_it": 4.33}, "d_band_centre_of_the_bonded_atoms_when_clean_eV": 1.09, "largest_move_of_a_slab_atom_Å": 0.11, "wavenumbers_cm-1": "73i 44 59 69 125 133 155 170 194 215 254 271 299 306 390 408 471 594 694 798 867 875 996 1079 1090 1147 1212 1391 1415 1424 1433 1440 1453 2922 2929 2994 3003 3017 3035", "structure_Å": "C1 0.00 0.00 2.90; H2 0.12 -0.11 3.99; H3 -0.86 0.66 2.70; H4 0.90 0.46 2.48; N5 -0.26 -1.33 2.26; C6 -1.51 -1.90 2.84; H7 -1.43 -1.96 3.94; H8 -2.36 -1.26 2.56; H9 -1.69 -2.91 2.44; Si10 1.11 -2.46 2.49; F11 2.49 -1.65 2.75; F12 0.91 -2.94 4.02; F13 0.71 -3.94 1.87; Ti(s) -0.34 -1.04 0.04; Si(s) 2.21 -2.13 -0.07; Ti(s) 0.60 -4.04 -0.54"}}, "notes": ["SiF3N(CH3)2* is taken as it lands from the gas, with no full bond from its Si to the slab. A form with one may be much lower, and may be the one in which it lands on another face."], "run_times": ["a search for a fragment's poses with the learned potential PET-MAD (85 atoms): 762 s on 16 vCPUs (Intel Xeon).", "a search for a step's saddles with the learned potential PET-MAD, 2 runs (85 atoms): 897 to 2,687 s each on 16 vCPUs (Intel Xeon).", "rev-vdW-DF2 search for a saddle and its ends in our DFT code, with the learned potential PET-MAD choosing the steps, 3 runs (85 atoms): 436 to 594 s each on 16 vCPUs (AMD EPYC, Intel Xeon).", "rev-vdW-DF2 relaxation of a slab in our DFT code (72 atoms): 31 s on 16 vCPUs (AMD EPYC).", "rev-vdW-DF2 single point on a slab in our DFT code, with a search for lower electronic states, 3 runs (72 to 85 atoms): 14 to 388 s each on 16 vCPUs (AMD EPYC, Intel Xeon).", "r²SCAN+rVV10 single point on a slab in our DFT code, with a search for lower electronic states, 2 runs (72 to 85 atoms): 80 to 104 s each on 16 vCPUs (AMD EPYC).", "optB88-vdW single point on a slab in our DFT code, with a search for lower electronic states, 2 runs (72 to 85 atoms): 31 to 61 s each on 16 vCPUs (AMD EPYC).", "RPBE single point on a slab in our DFT code, with a search for lower electronic states, 2 runs (72 to 85 atoms): 32 to 40 s each on 16 vCPUs (AMD EPYC, Intel Xeon).", "searches for saddles and their ends with a learned potential, and not DFT (85 atoms): 26 s on one shared H100.", "rev-vdW-DF2 force constants of an adsorbate by finite differences in our DFT code, 3 runs (85 atoms): 345 to 457 s each on 16 vCPUs (AMD EPYC)."]}